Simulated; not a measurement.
{"material": "A free film of tetragonal (P4₂/nmc) HfO2 with (001) faces, 4 layers of cations thick, at its crystal's own lattice, with 2 × (O replaced by 2 F) on each face of the cell", "series": ["A free film of tetragonal (P4₂/nmc) HfO2 with (001) faces, 4 layers of cations thick, at its crystal's own lattice, with both faces ended alike. What changes is the ending.", "A free film of tetragonal (P4₂/nmc) HfO2 with (001) faces, at its crystal's own lattice, with 2 × (O replaced by 2 F) on each face of the cell. What changes is the thickness.", "A free film of HfO2 with faces that come from the fluorite cube's {100}, 4 layers of cations thick, at its crystal's own lattice, with 2 × (O replaced by 2 F) on each face of the cell. What changes is the phase and its face.", "A free film of a compound in the phase tetragonal (P4₂/nmc) with (001) faces, 4 layers of cations thick, at its crystal's own lattice, with 2 × (O replaced by 2 F) on each face of the cell. What changes is the compound."], "method": "Plane-wave PAW DFT in VASP 6.6.1, with static nuclei and a 600 eV cutoff, on a neutral periodic film of Hf8O12F8 with 14 Å of vacuum and a dipole correction. It was cut from the crystal's r²SCAN+rVV10 structure (indexed on a cell of 3.565, 3.565 and 5.157 Å at 90.0°, 90.0° and 90.0°), with a face of 5.042 × 5.042 Å at 90.0°. Energies are on a 2×2 k-mesh that is shifted off Γ. Levels are on a 2×2 one with Γ, which can miss a band's edge, and so are HSE06's energies, as differences from r²SCAN+rVV10's. One-shot HSE06 is HSE06's energy and levels on r²SCAN+rVV10's orbitals, without self-consistency. There is no vibrational energy, substrate or electrode. The learned potential PET-MAD, with an electrostatic term of ours, relaxed 519 arrangements of a face on 1 cut of the crystal, with the inside held, and then 44 whole films. It also relaxed 2 starts made from the forms that like films take at another thickness or strain, in a smaller cell or in a like compound. This film comes from such a start. With steps from PET-MAD, r²SCAN+rVV10 relaxed 3 structures, and this is the lowest. The others ended +0.43 and +0.43 eV from it. One that only DFT keeps may have little or no barrier against leaving its phase. No larger cell was searched, and no other phase unless this film or a like one fell into it. Every atom was free, with no symmetry. The other functionals' values are single points on that structure and on its crystal's. By our own marks, a film keeps its phase if at most a twentieth of its middle layers' bonds break, as few are new, and as vectors they lie within 0.3 Å of the crystal's on average, and keep 40% of the differences between their lengths. A bond that moves by over 1.2 Å counts as broken.", "known_errors": ["We have no measured energy for this sort of ending.", "The crystals' ionisation energies in HSE06, one-shot or self-consistent, against 9 from photoemission on oxides and GaN: 7% off on average (our mark is 10%), and 3 are too large in size; the changes between them are 71% off (mark 50%), and 24 of 27 go the right way. This missed our marks.", "A search with twice the effort, from another seed, found a lower form, by over 0.02 J/m², in 3 of 34 films with an ending or moved ions that keep their phase. The largest gain was 0.09 J/m², or 8% of their mean surface energy.", "The records give the forms so found, but a film with no such start may have missed as much.", "In PBEsol, Quantum ESPRESSO's energies for each area differ from VASP's by 1.1% on average, in 82 of our bare films.", "On average over the 348 of our bare HfO2 films that had both, one-shot HSE06 differs from self-consistent HSE06 by 0.3% in the energy for each area, +0.05 eV (+0.6%) in the ionisation energy and +0.13 eV (+2.5%) in the gap.", "Another code, our DFT code, with its own PAW files, puts the polar, antipolar and tetragonal crystals' r²SCAN+rVV10 energies over the monoclinic's within 2.1 meV per cation of VASP's, and within 3.5%."], "doubts": ["Some of these results are doubtful; see the notes after them."], "thickness_at_the_crystal's_density_nm": 1.03, "r²SCAN+rVV10_phase": "Of the 48 bonds that its middle has as cut, it has broken 8, and it has made 0 new. As vectors they lie 0.70 Å from the crystal's, and have 0% of the differences between their lengths. The coordination there is 6.8. So it has left its phase, as it was cut. Of the compound's crystals that we calculated, each turned and strained to fit, the nearest to its middle is polar orthorhombic (Pca2₁), with the atoms a root-mean-square 0.05 Å off, and the next is rhombohedral (R3), at 0.28 Å.", "energies": {"about": "The film's energy over that of its crystal and the gases, for the area of its two faces, so it's their mean. The cell takes up 8 HF and gives off 4 H2O, as free molecules at 0 K.", "excess_energy_J_per_m2": {"r²SCAN+rVV10": -1.466, "r²SCAN": -1.607, "PBEsol": -1.339, "LDA": -1.555, "one-shot HSE06": -1.437, "HSE06": -1.437}, "the_compound's_usual_phase": "monoclinic (P2₁/c)", "the_film's_energy_over_that_phase's_crystal_and_the_gases_meV_per_cation": {"r²SCAN+rVV10": -453.9, "r²SCAN": -489.9, "PBEsol": -396.4, "LDA": -502.5, "one-shot HSE06": -414.4, "HSE06": -415.4}, "its_own_crystal's_part_of_that_meV_per_cation": {"r²SCAN+rVV10": 127.8, "r²SCAN": 147.5, "PBEsol": 134.8, "LDA": 114.6, "one-shot HSE06": 155.5, "HSE06": 154.7}, "coverage": "7.87 × (O replaced by 2 F) per nm²", "energy_of_the_change_from_the_bare_film_eV": {"for": "each (O replaced by 2 F)", "r²SCAN+rVV10": -2.554, "r²SCAN": -2.442, "PBEsol": -2.196, "LDA": -2.606, "one-shot HSE06": -2.188, "HSE06": -2.186, "methods_agree_on_the_sign": "yes"}}, "r²SCAN+rVV10_stress": {"about": "The film's stress beyond its crystal's, as the mean of its two faces. It's positive where a face would shrink, and x is along the cell's first axis.", "excess_stress_N_per_m": {"xx": -0.76, "yy": -6.59, "xy": -0.01}}, "levels_eV": {"the_top's_vacuum_over_the_bottom's": {"r²SCAN+rVV10": 0.0, "r²SCAN": 0.0, "PBEsol": 0.0, "LDA": 0.0, "HSE06": 0.0}, "about_the_edges": "Against the vacuum beside each face. The film's own edges are its last filled and first empty levels, wherever in the film they lie.", "the_film's_own_edges": {"r²SCAN+rVV10": {"top": {"ionisation_energy": 8.02, "electron_affinity": 3.02}, "bottom": {"ionisation_energy": 8.02, "electron_affinity": 3.02}, "gap": 5.0}, "one-shot HSE06": {"top": {"ionisation_energy": 8.79, "electron_affinity": 2.5}, "bottom": {"ionisation_energy": 8.79, "electron_affinity": 2.5}, "gap": 6.29}, "HSE06": {"top": {"ionisation_energy": 8.85, "electron_affinity": 2.64}, "bottom": {"ionisation_energy": 8.85, "electron_affinity": 2.65}, "gap": 6.21}}}, "r²SCAN+rVV10_structure": {"about": "Coordinations are Hoppe's effective ones, with their weighted bond lengths. An anion's charge is Bader's, with its hydrogens'. A face's anions are those down to 1.2 Å under its outer layer of cations.", "space_group_within_0.05_A": "Pca2_1", "its_cut_leaves_two_like_faces": true, "the_crystal": {"coordination": 6.8, "bond_A": 2.143, "bader_charge_e": 2.67, "anions": ["8 O on 4 cations at 2.21 Å, -1.33 e"]}, "layers_of_cations_from_the_top": {"coordination": [7.0, 6.8, 6.8, 7.0], "bond_A": [2.08, 2.121, 2.121, 2.08], "bader_charge_e": [2.76, 2.66, 2.66, 2.76]}, "spacings_between_them_A": [2.708, 2.39, 2.708], "their_changes_from_the_crystal's_percent": [5.0, -7.3, 5.0], "each_face's_anions_and_any_foreign_ones_inside": {"top": ["4 F on 2 cations at 2.09 Å, -0.73 e", "2 O on 3 cations at 2.08 Å, -1.31 e"], "bottom": ["4 F on 2 cations at 2.09 Å, -0.73 e", "2 O on 3 cations at 2.08 Å, -1.31 e"]}, "cell_A": [[5.042, 0.0, 0.0], [0.0, 5.042, 0.0], [0.0, 0.0, 24.2]], "fractional_positions": {"F": "0.7953 0.6963 0.7112; 0.2954 0.8039 0.7111; 0.2204 0.2813 0.6953; 0.7205 0.2188 0.6953; 0.7204 0.7184 0.3047; 0.2203 0.7810 0.3047; 0.7953 0.1959 0.2889; 0.2953 0.3035 0.2888", "Hf": "0.0039 0.9677 0.6613; 0.5039 0.5323 0.6613; 0.9999 0.4721 0.5494; 0.4999 0.0277 0.5494; 0.9999 0.9720 0.4506; 0.4999 0.5276 0.4506; 0.0039 0.4674 0.3387; 0.5038 0.0320 0.3387", "O": "0.6556 0.8597 0.6188; 0.1556 0.6402 0.6188; 0.1406 0.1332 0.5905; 0.6406 0.3667 0.5905; 0.7462 0.7354 0.5075; 0.2462 0.7643 0.5075; 0.2462 0.2643 0.4925; 0.7462 0.2354 0.4925; 0.6406 0.8666 0.4095; 0.1406 0.6331 0.4095; 0.1556 0.1401 0.3812; 0.6555 0.3595 0.3812"}}, "notes_on_the_results": {"doubts": ["This film has left the phase that it was cut from, so its values are those of the lowest form that was found, and its energy for each area isn't that phase's surface energy. ", "The bare film that its change counts from is only metastable, 0.08 J/m² over one that has left the phase, in r²SCAN+rVV10."]}, "run_times": ["a crystal's r²SCAN+rVV10 relaxation in VASP, with steps from PET-MAD, 6 runs (12 atoms): 264 to 519 s each on 8 vCPUs (AMD EPYC).", "a search of the faces with the learned potential PET-MAD, 5 runs (24 to 28 atoms): 112 to 367 s each on 16 vCPUs (Intel Xeon).", "a film's r²SCAN+rVV10 relaxation in VASP, with steps from PET-MAD, 6 runs (24 to 28 atoms): 234 to 733 s each on 16 vCPUs (AMD EPYC, Intel Xeon).", "relaxations with the learned potential PET-MAD, 3 runs (24 to 28 atoms): 31 to 51 s each on 8 vCPUs (AMD EPYC).", "a film's single points in VASP, in r²SCAN+rVV10, r²SCAN, PBEsol and the LDA, with Bader's charges by critic2, 2 runs (24 to 28 atoms): 293 to 368 s each on 16 vCPUs (AMD EPYC).", "a film's one-shot HSE06 single point in VASP, after one in r²SCAN+rVV10, 2 runs (24 to 28 atoms): 199 to 206 s each on 16 vCPUs (AMD EPYC, Intel Xeon).", "a film's HSE06 single point in VASP, after one in r²SCAN+rVV10, 2 runs (24 to 28 atoms): 890 to 1,413 s each on 16 vCPUs (AMD EPYC).", "a crystal's single points in VASP, in r²SCAN+rVV10, r²SCAN, PBEsol and the LDA, with Bader's charges by critic2, 2 runs (12 atoms): 239 to 288 s each on 8 vCPUs (AMD EPYC).", "a crystal's one-shot HSE06 single point in VASP, after one in r²SCAN+rVV10, 3 runs (12 atoms): 135 to 173 s each on 8 vCPUs (AMD EPYC).", "a crystal's HSE06 single point in VASP, after one in r²SCAN+rVV10 (12 atoms): 555 s on 16 vCPUs (AMD EPYC).", "a crystal's HSE06 single point in VASP, after one in r²SCAN+rVV10, 2 runs (12 atoms): 583 to 947 s each on 32 vCPUs (AMD EPYC).", "a crystal's r²SCAN+rVV10 relaxation in VASP, with steps from PET-MAD, 3 runs (12 to 24 atoms): 415 to 482 s each on 16 vCPUs (AMD EPYC).", "a crystal's single points in VASP, in r²SCAN+rVV10, r²SCAN, PBEsol and the LDA, with Bader's charges by critic2 (12 atoms): 176 s on 16 vCPUs (AMD EPYC).", "a molecule's r²SCAN+rVV10 relaxation in VASP, and its single points in the other functionals, 2 runs (2 to 3 atoms): 457 to 496 s each on 16 vCPUs (AMD EPYC)."]}